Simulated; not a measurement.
{"series": "Ions by the loss of F from MoFX2, in the gas", "what_changes": "the ligand X", "about": "These values are gathered from the members' own records, and the series may have further members that aren't given here. A pair of members is compared in the methods that have both. The methods disagree on it if two put it in opposite orders, each by more than any stated margin, and it's otherwise too close to tell if one is within that margin. Signs are counted likewise. A percentage is null where the mean size is within the margin. Agreement between methods doesn't show that they're right.", "quantities": [{"quantity": "the threshold at 0 K of dissociative attachment, with the electron on what is lost, in eV", "methods_and_checks": ["A threshold is the least energy that an electron has to bring for the parts at rest, with no barrier or resonance calculated, and a negative one means that the step gives out energy. Single points in PySCF, in a triple-zeta basis with diffuse functions (quadruple zeta for CCSD(T)), on ωB97X-D3(BJ) structures, with a shared spin–orbit shift and, unless the value is vertical, zero-point energy. A member may never have been made. Each ion has the lowest form that any start reached. Other isomers weren't searched for, and may lie lower. Thresholds of attachment aren't checked against measurements."], "members": [{"member": "e⁻ + MoCp2F → MoCp2 + F⁻ (X = Cp)", "ωB97M-V": 1.15, "PBE0-D3(BJ)": 1.13, "r²SCAN-D4": 1.33, "B2GP-PLYP-D3(BJ)": 1.16}, {"member": "e⁻ + MoH2F → MoH2 + F⁻ (X = H)", "ωB97M-V": 1.9, "PBE0-D3(BJ)": 1.84, "r²SCAN-D4": 1.96, "B2GP-PLYP-D3(BJ)": 1.85, "CCSD(T)": 1.84}, {"member": "e⁻ + MoFCl2 → MoCl2 + F⁻ (X = Cl)", "ωB97M-V": 1.88, "PBE0-D3(BJ)": 1.89, "r²SCAN-D4": 2.01, "B2GP-PLYP-D3(BJ)": 1.87, "CCSD(T)": 1.86}], "agreement": {"margin": 0.05, "all methods": {"on_each_member's_sign": {"agree": 3, "disagree": 0}, "on_each_pair's_order": {"agree": 2, "disagree": 0, "too_close_to_tell": 1}}, "PBE0-D3(BJ) against ωB97M-V": {"on_each_member's_sign": {"agree": 3, "disagree": 0}, "on_each_pair's_order": {"agree": 2, "disagree": 0, "too_close_to_tell": 1}, "mean_difference": -0.0233, "mean_absolute_difference_as_percent_of_the_mean_size": 1.8, "mean_absolute_difference_in_changes_between_members_as_percent_of_their_mean_size": 9.3}, "r²SCAN-D4 against ωB97M-V": {"on_each_member's_sign": {"agree": 3, "disagree": 0}, "on_each_pair's_order": {"agree": 2, "disagree": 0, "too_close_to_tell": 1}, "mean_difference": 0.123, "mean_absolute_difference_as_percent_of_the_mean_size": 7.5, "mean_absolute_difference_in_changes_between_members_as_percent_of_their_mean_size": 16.0}, "B2GP-PLYP-D3(BJ) against ωB97M-V": {"on_each_member's_sign": {"agree": 3, "disagree": 0}, "on_each_pair's_order": {"agree": 2, "disagree": 0, "too_close_to_tell": 1}, "mean_difference": -0.0167, "mean_absolute_difference_as_percent_of_the_mean_size": 1.4, "mean_absolute_difference_in_changes_between_members_as_percent_of_their_mean_size": 8.0}, "CCSD(T) against ωB97M-V": {"on_each_member's_sign": {"agree": 2, "disagree": 0}, "on_each_pair's_order": {"agree": 0, "disagree": 0, "too_close_to_tell": 1}, "mean_difference": -0.04, "mean_absolute_difference_as_percent_of_the_mean_size": 2.1, "mean_absolute_difference_in_changes_between_members_as_percent_of_their_mean_size": null}}}, {"quantity": "the threshold at 0 K of dissociative ionisation, in eV", "methods_and_checks": ["A threshold is the least energy that an electron has to bring for the parts at rest, with no barrier or resonance calculated, and a negative one means that the step gives out energy. Single points in PySCF, in a triple-zeta basis with diffuse functions (quadruple zeta for CCSD(T)), on ωB97X-D3(BJ) structures, with a shared spin–orbit shift and, unless the value is vertical, zero-point energy. A member may never have been made. Each ion has the lowest form that any start reached. Other isomers weren't searched for, and may lie lower. The check that follows covers only the members that are marked as within it. On 16 measured thresholds of dissociative ionisation (of halomethanes, three hydrides and three carbonyls), ωB97M-V is off by a mean of 0.25 eV (2.1%), which passes the limit of 3% that was set beforehand, as do its trends."], "members": [{"member": "e⁻ + MoCp2F → MoCp2⁺ + F + 2 e⁻ (X = Cp)", "ωB97M-V": 10.35, "PBE0-D3(BJ)": 10.15, "r²SCAN-D4": 10.46, "B2GP-PLYP-D3(BJ)": 10.42}, {"member": "e⁻ + MoH2F → MoH2⁺ (rearranged) + F + 2 e⁻ (X = H)", "note": "MoH2⁺ has 1 new H–H contact at a bonding distance (0.77 Å). So this value isn't comparable with an intact ion's.", "ωB97M-V": 12.23, "PBE0-D3(BJ)": 12.17, "r²SCAN-D4": 12.57, "B2GP-PLYP-D3(BJ)": 12.16, "CCSD(T)": 12.2}, {"member": "e⁻ + MoFCl2 → MoCl2⁺ + F + 2 e⁻ (X = Cl)", "ωB97M-V": 13.91, "PBE0-D3(BJ)": 13.75, "r²SCAN-D4": 13.82, "B2GP-PLYP-D3(BJ)": 13.78, "CCSD(T)": 13.83}], "agreement": {"margin": 0.05, "all methods": {"on_each_member's_sign": {"agree": 3, "disagree": 0}, "on_each_pair's_order": {"agree": 3, "disagree": 0}}, "PBE0-D3(BJ) against ωB97M-V": {"on_each_member's_sign": {"agree": 3, "disagree": 0}, "on_each_pair's_order": {"agree": 3, "disagree": 0}, "mean_difference": -0.14, "mean_absolute_difference_as_percent_of_the_mean_size": 1.2, "mean_absolute_difference_in_changes_between_members_as_percent_of_their_mean_size": 3.9}, "r²SCAN-D4 against ωB97M-V": {"on_each_member's_sign": {"agree": 3, "disagree": 0}, "on_each_pair's_order": {"agree": 3, "disagree": 0}, "mean_difference": 0.12, "mean_absolute_difference_as_percent_of_the_mean_size": 1.5, "mean_absolute_difference_in_changes_between_members_as_percent_of_their_mean_size": 12.1}, "B2GP-PLYP-D3(BJ) against ωB97M-V": {"on_each_member's_sign": {"agree": 3, "disagree": 0}, "on_each_pair's_order": {"agree": 3, "disagree": 0}, "mean_difference": -0.0433, "mean_absolute_difference_as_percent_of_the_mean_size": 0.7, "mean_absolute_difference_in_changes_between_members_as_percent_of_their_mean_size": 5.6}, "CCSD(T) against ωB97M-V": {"on_each_member's_sign": {"agree": 2, "disagree": 0}, "on_each_pair's_order": {"agree": 1, "disagree": 0}, "mean_difference": -0.055, "mean_absolute_difference_as_percent_of_the_mean_size": 0.4, "mean_absolute_difference_in_changes_between_members_as_percent_of_their_mean_size": 3.0}}}, {"quantity": "the threshold at 0 K of dissociative attachment, with the electron on what remains, in eV", "methods_and_checks": ["A threshold is the least energy that an electron has to bring for the parts at rest, with no barrier or resonance calculated, and a negative one means that the step gives out energy. Single points in PySCF, in a triple-zeta basis with diffuse functions (quadruple zeta for CCSD(T)), on ωB97X-D3(BJ) structures, with a shared spin–orbit shift and, unless the value is vertical, zero-point energy. A member may never have been made. Each ion has the lowest form that any start reached. Other isomers weren't searched for, and may lie lower. Thresholds of attachment aren't checked against measurements."], "members": [{"member": "e⁻ + MoCp2F → MoCp2⁻ + F (X = Cp)", "ωB97M-V": 4.03, "PBE0-D3(BJ)": 3.86, "r²SCAN-D4": 4.11, "B2GP-PLYP-D3(BJ)": 3.76}, {"member": "e⁻ + MoH2F → MoH2⁻ + F (X = H)", "ωB97M-V": 4.22, "PBE0-D3(BJ)": 4.07, "r²SCAN-D4": 4.28, "B2GP-PLYP-D3(BJ)": 4.27, "CCSD(T)": 4.11}, {"member": "e⁻ + MoFCl2 → MoCl2⁻ + F (X = Cl)", "ωB97M-V": 2.86, "PBE0-D3(BJ)": 2.74, "r²SCAN-D4": 2.96, "B2GP-PLYP-D3(BJ)": 2.86, "CCSD(T)": 2.76}], "agreement": {"margin": 0.05, "all methods": {"on_each_member's_sign": {"agree": 3, "disagree": 0}, "on_each_pair's_order": {"agree": 3, "disagree": 0}}, "PBE0-D3(BJ) against ωB97M-V": {"on_each_member's_sign": {"agree": 3, "disagree": 0}, "on_each_pair's_order": {"agree": 3, "disagree": 0}, "mean_difference": -0.147, "mean_absolute_difference_as_percent_of_the_mean_size": 4.0, "mean_absolute_difference_in_changes_between_members_as_percent_of_their_mean_size": 3.7}, "r²SCAN-D4 against ωB97M-V": {"on_each_member's_sign": {"agree": 3, "disagree": 0}, "on_each_pair's_order": {"agree": 3, "disagree": 0}, "mean_difference": 0.08, "mean_absolute_difference_as_percent_of_the_mean_size": 2.2, "mean_absolute_difference_in_changes_between_members_as_percent_of_their_mean_size": 2.9}, "B2GP-PLYP-D3(BJ) against ωB97M-V": {"on_each_member's_sign": {"agree": 3, "disagree": 0}, "on_each_pair's_order": {"agree": 3, "disagree": 0}, "mean_difference": -0.0733, "mean_absolute_difference_as_percent_of_the_mean_size": 2.9, "mean_absolute_difference_in_changes_between_members_as_percent_of_their_mean_size": 23.5}, "CCSD(T) against ωB97M-V": {"on_each_member's_sign": {"agree": 2, "disagree": 0}, "on_each_pair's_order": {"agree": 1, "disagree": 0}, "mean_difference": -0.105, "mean_absolute_difference_as_percent_of_the_mean_size": 3.0, "mean_absolute_difference_in_changes_between_members_as_percent_of_their_mean_size": 0.7}}}]}